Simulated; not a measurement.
{"film": "phosphosilicate glass with one P to eight Si", "guest": "Na", "method": "Plane-wave PAW DFT in our DFT code, at Γ, in fixed periodic cells with one added atom of the guest. Many starts were proposed by a learned potential, and r²SCAN found every structure here, with a cutoff of 330 eV, coarse grids and a held total spin. Energies are single points at those structures, with a free spin and the program's search for lower electronic states, in r²SCAN, r²SCAN+rVV10 and PBEsol at 570 eV, and in HSE06 and DD-PBE0 at 510 eV. (The cutoffs are smooth, and the program's warnings quote their upper ends, 10% higher.) Another method may prefer another site, spin or path than r²SCAN's. DD-PBE0 is PBE0 with 1/ε∞ of exact exchange, here 0.46. A full shell with a wide gap was tested for a magnetic state only in r²SCAN. There is no spin–orbit coupling, and no thermal or zero-point term. A cell's highest filled and lowest empty Kohn–Sham levels are given where they lie at the guest, shifted for its images, which can put them outside the gap.", "cells": "The film is modelled by 5 periodic cells, with no surface, which were chosen from 12 for a low energy and a wide gap. Each was built from chosen groups, with no dangling bond, by Wooten, Winer and Weaire's bond switching on our own rough springs, at a chosen 2.2 g/cm³, so its chemistry is assumed, and a deposited film has more defects. The learned potential PET-MAD-S 1.6 then relaxed each, with or without a brief anneal, and kept whichever of 50 or more local disturbances lowered it, and r²SCAN+rVV10 relaxed it to zero stress. This record uses 3 of them.", "check_against_measurements": "We found no measured energy of solution or charge level to check these against. Ten ions' bonds in silica, two silicate glasses and As₂Se₃ were a mean of 3.7% from those in X-ray absorption, and mostly too long, which missed our mark of 3%. The measured ions have compensating charges nearby, which these lack, and six are in a glass of another composition.", "known_errors": "Cells scatter by a median 0.14 eV, and in 10 trials another seed's first search moved the stablest energy by a mean of 0.15 eV (each about 6% of a typical one), and at worst by 0.65 eV. In cells four times as large, 9 energies at charge +1 moved by a mean of 0.02 eV (about 1%), 16 at +2 by 0.10 eV (2%), and 10 at higher charges by 0.25 eV (5%), and at worst by 0.53 eV. About a tenth of charged sites have a potential that is centred away from the guest, and can be further off. VASP's r²SCAN, at the same structures, differed from 21 energies of solution by a mean of 0.04 eV (1.5%). A search twice as hard found a site over 0.1 eV lower for 16 of 81 charges, and ended that much higher for 3. Real films have rarer and deeper sites, and other defects, than a few small cells do, and their density may differ.", "film_alone": {"atoms_in_a_cell": {"Si": 32, "P": 4, "O": 74}, "density_g_per_cm3": 2.31, "r²SCAN_permittivity_at_Γ_as_a_median_of_three_cells": {"static": 4.0, "optical": 2.19}, "gap_at_Γ_eV": {"r²SCAN": 6.0, "r²SCAN+rVV10": 5.88, "PBEsol": 5.3, "HSE06": 7.1, "DD-PBE0": 10.04}}, "definitions": "An energy of solution is that of moving one atom from its own crystal (bcc Na, relaxed in each semilocal method on a dense mesh), or from the vacuum, to the lowest site found in a cell. Any electrons go to or from the middle of that method's gap. A real contact sets another Fermi level, and each eV higher adds the charge × 1 eV, so a negative energy needn't mean that the metal dissolves. A charge is the whole cell's, and needn't be the guest's oxidation state. Its images are corrected by Kumagai and Oba's scheme. Charges from 0 to +1 were tried. A learned potential relaxed over 100 starts in a cell, in its voids and its bonds, and at each charge r²SCAN relaxed the lowest few and some others. In cell 1 r²SCAN also started from low sites found there for Ca. The guest replaces no atom, so a slow reaction with the film could end lower. A charge has values only if r²SCAN leaves no loose electron, hole or spin in the film in at least half of the cells, though the film's own bonds may take up or give a pair of electrons. A level under 0 or over the gap lies in a band. Two of the film's atoms count as bonded up to 0.33 Å over their covalent radii's sum, unless both are Si, Ge, B or P and they share two or more N, O or C neighbours. A bond is listed as broken or made only if their distance also changes by over 0.5 Å, and a metal's contacts with metals, Si or Ge aren't listed.", "stablest_charge_at_mid-gap": {"r²SCAN": "+1", "r²SCAN+rVV10": "+1", "PBEsol": "+1", "HSE06": "+1", "DD-PBE0": "+1"}, "its_mean_energy_of_solution_eV": {"from_its_crystal": {"r²SCAN": -2.07, "r²SCAN+rVV10": -2.2, "PBEsol": -1.9}, "from_the_free_atom": {"r²SCAN": -3.15, "r²SCAN+rVV10": -3.33, "PBEsol": -3.06, "HSE06": -3.25, "DD-PBE0": -3.64}}, "references'_moments_μB": {"the_free_atom": 1.0}, "methods_agree_on": {"the_sign_from_its_crystal": true, "the_sign_from_the_free_atom": true}, "by_charge": {"+1": {"mean_from_its_crystal_eV": {"r²SCAN": -2.07, "r²SCAN+rVV10": -2.2, "PBEsol": -1.9}, "mean_from_the_free_atom_eV": {"r²SCAN": -3.15, "r²SCAN+rVV10": -3.33, "PBEsol": -3.06, "HSE06": -3.25, "DD-PBE0": -3.64}, "r²SCAN_lowest_sites": {"cell 1": {"from_its_crystal_eV": -2.06, "charge_correction_in_that_eV": 0.42, "film's_bonds_changed": "none", "neighbours_Å": "O 2.20, O 2.50, O 2.56, O 2.62, O 2.83", "guest's_Bader_charge_e": 0.92, "cell's_moment_μB": 0, "atoms_within_3.6_Å_of_the_guest_xyz": "O 0.34 1.95 -0.96; O 2.20 -1.18 0.06; O 1.76 0.70 1.72; O -1.13 -2.29 0.57; O -2.18 -0.33 1.79; O -1.69 -1.95 -1.88; Si 2.95 -0.27 1.20; Si -1.64 -1.86 2.06; O -2.25 2.17 1.38; Si -3.16 0.83 1.23; O -0.35 -1.84 3.01; O -0.08 2.10 2.88; Si -1.70 -3.09 -0.72; Si 2.90 -1.65 -1.34"}, "cell 2": {"from_its_crystal_eV": -2.02, "charge_correction_in_that_eV": 0.42, "film's_bonds_changed": "none", "neighbours_Å": "O 2.24, O 2.43, O 2.60, O 2.72", "guest's_Bader_charge_e": 0.93, "cell's_moment_μB": 0, "atoms_within_3.6_Å_of_the_guest_xyz": "O 1.31 -1.81 0.18; O 0.31 2.05 1.27; O -2.55 -0.03 -0.50; O -1.16 1.64 -1.83; O 2.64 1.09 1.31; Si -2.62 0.93 -1.84; O -2.02 1.35 2.29; Si 1.88 2.51 1.27; Si -1.04 2.60 2.02; P 1.33 -3.14 0.81"}, "cell 3": {"from_its_crystal_eV": -2.13, "charge_correction_in_that_eV": 0.42, "film's_bonds_changed": "none", "neighbours_Å": "O 2.19, O 2.42, O 2.44, O 2.58, O 2.79, O 2.79", "guest's_Bader_charge_e": 0.91, "cell's_moment_μB": 0, "atoms_within_3.6_Å_of_the_guest_xyz": "O 0.64 -0.27 2.08; O 1.09 -0.65 -2.06; O -1.25 2.10 0.06; O -1.91 -1.43 0.99; O -1.53 -1.10 -2.05; O 1.27 2.43 0.54; O 0.14 -3.00 0.52; Si -0.13 -1.39 -2.87; Si -0.18 3.13 0.72; Si -1.13 -2.75 1.50; Si 2.25 0.47 -2.47; O 3.13 0.77 -1.13; P 0.57 -1.23 3.18; O -3.34 0.75 0.70; Si -3.17 -0.58 1.59"}}}}, "charges_with_no_value": {"0": "In r²SCAN an electron lies in the film, away from the guest, in most or all of the cells."}, "run_times": ["the guest's starting places, by geometry alone, 3 runs: 7 to 8 s each on 4 vCPUs (AMD EPYC).", "relaxations with a learned potential, and not DFT, 12 runs (111 atoms): 6 to 35 s each on one shared H100.", "relaxations at each charge, in r²SCAN at the searches' cutoff, in our DFT code, 3 runs (111 atoms): 493 to 1,206 s each on 8 vCPUs (AMD EPYC, Intel Xeon).", "relaxations at each charge, in r²SCAN at the searches' cutoff, in our DFT code (111 atoms): 151 s on 4 vCPUs (AMD EPYC 9755).", "single points in r²SCAN, then r²SCAN+rVV10, then PBEsol, with the search for lower states, in our DFT code, 6 runs (110 to 111 atoms): 50 to 119 s each on 8 vCPUs (AMD EPYC, Intel Xeon).", "single points in HSE06, then DD-PBE0, with the search for lower states, in our DFT code, 6 runs (110 to 111 atoms): 14 to 18 s each on one H200.", "relaxations of the film with the guest taken out, in r²SCAN at the searches' cutoff, in our DFT code, 3 runs (110 atoms): 48 to 54 s each on 4 vCPUs (AMD EPYC, Intel Xeon).", "the free atom in r²SCAN, in our DFT code (1 atoms): 24 s on 8 vCPUs (AMD EPYC).", "the free atom in r²SCAN+rVV10, in our DFT code (1 atoms): 30 s on 8 vCPUs (AMD EPYC).", "the free atom in PBEsol, in our DFT code (1 atoms): 10 s on 8 vCPUs (AMD EPYC).", "the free atom in HSE06, in our DFT code (1 atoms): 23 s on 8 vCPUs (AMD EPYC).", "the free atom in DD-PBE0, in our DFT code (1 atoms): 29 s on 8 vCPUs (AMD EPYC).", "the guest's own crystal, relaxed in r²SCAN, in our DFT code (1 atoms): 10 s on 8 vCPUs (AMD EPYC).", "the guest's own crystal, relaxed in r²SCAN+rVV10, in our DFT code (1 atoms): 10 s on 8 vCPUs (AMD EPYC).", "the guest's own crystal, relaxed in PBEsol, in our DFT code (1 atoms): 8 s on 8 vCPUs (AMD EPYC)."]}